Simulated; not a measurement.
{"formula": "C14H28MnN6O4S2", "space_group": "P-1", "property": "band gap and magnetic moments under pressure", "method": {"name": "r²SCAN+rVV10, from cells of slightly less and more volume with the shape and atoms relaxed, at 0 K", "program": "dft", "known_error": "In our tests of r²SCAN on nine mostly stiff crystals without moments, the gap's dE/d ln V was on average 1.0 eV from the measured one and its dE/dP 7 meV per GPa, though a soft crystal's error per GPa can be many times that, and those tests say nothing of a magnet's slopes."}, "notes": ["Its molecules, chains or layers are only weakly bound to one another, so the modulus, and any slope per GPa, is rough.", "The remaining notes are on the crystal's structure and ground state.", "Without a U, the gap in r²SCAN+rVV10 of a compound with moments on an open d shell can be several times too narrow.", "r²SCAN+rVV10 can choose the wrong magnetic order, or give one to a crystal that really has none."], "caution": "The crystal's structure or ground state is in some doubt; see the notes after the results.", "values": {"gap_slope_with_pressure_meV_per_GPa": -114, "gap_slope_with_log_volume_eV": 1.58, "least_direct_gap_slope_with_log_volume_eV": 2.31, "log_moment_slope_with_log_volume": -0.01, "hydrostatic_bulk_modulus_GPa": 13.9}, "structure": {"cell": {"a": 6.981, "b": 9.315, "c": 9.637, "alpha": 80.36, "beta": 66.6, "gamma": 63.79}, "sites": [["N", "2i", 0.2314, 0.8562, 0.379], ["N", "2i", 0.2532, 0.3719, 0.8924], ["N", "2i", 0.2953, 0.8478, 0.8227], ["H", "2i", 0.0425, 0.4447, 0.7657], ["H", "2i", 0.0638, 0.7145, 0.5134], ["H", "2i", 0.0476, 0.7987, 0.2946], ["H", "2i", 0.1161, 0.5936, 0.7981], ["H", "2i", 0.3212, 0.438, 0.6648], ["H", "2i", 0.3377, 0.6652, 0.5195], ["H", "2i", 0.2783, 0.1816, 0.0358], ["H", "2i", 0.1, 0.8381, 0.6146], ["H", "2i", 0.2878, 0.0222, 0.4616], ["H", "2i", 0.2753, 0.5383, -0.0008], ["H", "2i", 0.5289, 0.4289, 0.8492], ["H", "2i", 0.5376, 0.8507, 0.3734], ["H", "2i", 0.4008, 1.0015, 0.2615], ["H", "2i", 0.5539, 0.6669, -0.0249], ["Mn", "1a", 0, 0, 0], ["C", "2i", 0.1542, 0.8649, 0.2705], ["C", "2i", 0.178, 0.4672, 0.7734], ["C", "2i", 0.1796, 0.7629, 0.5141], ["C", "2i", 0.2077, 0.2454, 0.9485], ["C", "2i", 0.373, 0.9375, 0.3676], ["C", "2i", 0.3835, 0.4203, 0.9454], ["C", "2i", 0.4649, 0.7556, 0.7365], ["O", "2i", 0.0944, 0.2003, 0.9077], ["O", "2i", 0.1956, 0.9403, 0.1508], ["S", "2i", 0.3012, 0.3729, 0.3805]], "relaxed_in": "r²SCAN+rVV10", "starting_structure": "a measured one from the Crystallography Open Database"}, "ground_state": {"method": "r²SCAN+rVV10", "program": "dft", "energy_above_hull_meV_per_atom": 161, "band_gap_eV": 2.91, "magnetic_order": "ferromagnetic", "kind_of_order_is_decided_in_this_method": false}, "notes_on_the_results": {"notes": ["With 2% less and more volume (steps of 0.02 in ln V), and the shape and atoms relaxed, in the same magnetic order, the pressure changes by +0.30 and −0.25 GPa, which is a bulk modulus of 13.9 GPa. Each 1% of volume changes a by 0.39%, b by 0.18% and c by 0.23%, and the angles too.", "The r²SCAN+rVV10 gap changes by −34 meV when squeezed and by +29 meV when stretched, so dE/d ln V is 1.58 eV and dE/dP is −114.1 meV per GPa.", "The least direct gap changes by −50 meV when squeezed and by +42 meV when stretched, so its dE/d ln V is 2.31 eV and its dE/dP is −166.8 meV per GPa.", "The integral of the spin density's size, which is 0.09 μB per atom, changes by +0.01% when squeezed and by −0.01% when stretched, so d ln m/d ln V is −0.01. The net moment doesn't change.", "The remaining notes are on the crystal's structure and ground state.", "Its volume ends 11% smaller than in the measured structure from which it began. The calculation leaves out thermal and zero-point expansion.", "The magnetic order is undecided, since the lowest states are too close to rank with confidence.", "The gap depends on the order: in r²SCAN+rVV10 and on the same k-points, another state, with opposed spins and no net moment, has a gap that is 0.06 eV wider."]}, "run_times": {"this_property": ["r²SCAN+rVV10 relaxation in a fixed cell, 11 runs (55 atoms, 90 k-points, spin-polarised): from 70 s (1 step) to 5.5 min (10 steps) on 16 vCPUs, summing to 29 min.", "r²SCAN+rVV10 single point with band energies, 3 runs (55 atoms, 90 k-points, spin-polarised): from 69 s (bands at 79 k-points) to 86 s (bands at 78 k-points) on 16 vCPUs (Intel Xeon), summing to 3.8 min.", "Together these used 8.8 vCPU-hours."]}}